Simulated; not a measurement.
{"formula": "Ba2Bi2O2Se3", "space_group": "C2/m", "property": "surface energy and band edges", "of": {"face": "(0 0 1)", "termination": "half a plane of Se, with Bi at 1.09 Å, Se at 2.21 Å and O at 2.82 Å beneath it as cut"}, "method": {"name": "r²SCAN+rVV10 on a slab, with HSE06 for the band edges that are marked so", "program": "dft", "known_error": "In our tests on ten faces, ionisation energies were on average 0.4 eV off in HSE06 and 0.8 in r²SCAN, and up to 1.1 and 1.7 too low (MgO), and seven faces' affinities 0.3 and 0.4 eV off on average, and up to 0.9 and 1.2; the surface energy is untested."}, "notes": ["The cut leaves half of one plane on each side, and a face that ends in a whole plane can have very different values.", "The cut breaks 6.9 Bi–Se (3.01 Å) and 3.4 Ba–Se (3.32 Å) bonds per nm², for the two new faces together.", "The slab is bare and stoichiometric. A learned potential (PET-OMat) chose its cut and starting positions, from which r²SCAN+rVV10 relaxed it, with its middle held. A reconstruction may have been missed.", "The remaining notes are on the crystal's structure and ground state.", "Without spin–orbit coupling, the gap in r²SCAN+rVV10 of a compound of Pb, Bi or Po can be far wider than the real one, as it is in PbTe and Bi₂Te₃.", "With spin–orbit coupling a gap in r²SCAN+rVV10 is usually too narrow, so it needn't be nearer the real one than the gap without."], "structure": {"cell": {"a": 13.905, "b": 4.18, "c": 9.781, "beta": 123.6}, "sites": [["Ba", "4i", 0.0989, 0, 0.3963], ["Bi", "4i", 0.3135, 0, 0.8668], ["O", "4i", 0.3138, 0, 0.6543], ["Se", "2a", 0, 0, 0], ["Se", "4i", 0.3611, 0, 0.2709]], "relaxed_in": "r²SCAN+rVV10", "starting_structure": "a measured one from the Crystallography Open Database", "slab": {"atoms": 54, "thickness_A": 24.4, "surface_cell": {"a": 7.26, "b": 8.36, "gamma": 73.3}}}, "values": {"surface_energy_J_per_m2": 0.55, "ionisation_energy_eV": 5.14, "electron_affinity_eV": 3.52, "ionisation_energy_hse06_eV": 5.25, "electron_affinity_hse06_eV": 3.37, "gap_at_face_eV": 1.62, "tensile_surface_stress_averaged_over_directions_N_per_m": 0.1, "outer_atoms_move_out_from_slab_middle_A": {"Se": 0.04}}, "ground_state": {"method": "r²SCAN+rVV10", "program": "dft", "energy_above_hull_meV_per_atom": 0, "magnetic_order": "none"}, "notes_on_the_results": {"notes": ["The values leave out spin–orbit coupling, which takes the crystal's gap from 1.62 to 1.18 eV, and can move both band edges.", "The remaining notes are on the crystal's structure and ground state.", "The crystal's relaxation began in space group P2_1/c with 18 atoms in the primitive cell, and ended within 0.03 Å of the higher symmetry of space group C2/m."]}, "run_times": {"this_property": ["The learned potential PET-OMat, first guess at the structure, which DFT may not use (9 atoms): 14 s on 4 vCPUs (AMD EPYC).", "The learned potential PET-OMat, screening and relaxations of candidate slabs, 3 runs (at most 128 atoms): from 37 s (1 face) to 4.5 min (14 faces) on 16 vCPUs (AMD EPYC), summing to 6.2 min.", "r²SCAN+rVV10 relaxation in a fixed cell, 6 runs (cell with vacuum): from 11 s (18 atoms, 8 k-points, 6 steps) to 88 s (72 atoms, 4 k-points, 7 steps) on 16 vCPUs (AMD EPYC), summing to 4.9 min.", "r²SCAN+rVV10 single point, 9 runs: from 8 s (18 atoms, 3×3×3 k-mesh) to 72 s (72 atoms, 6 k-points, cell with vacuum) on 16 vCPUs (AMD EPYC), summing to 4.0 min.", "r²SCAN+rVV10 single point, 3 runs: from 11 s (18 atoms, 6 k-points, cell with vacuum) to 15 s (9 atoms, 60 k-points) on 4 vCPUs (AMD EPYC), summing to 37 s.", "r²SCAN+rVV10 single point with band energies, 3 runs (cell with vacuum): from 40 s (27 atoms, 15 k-points, bands at 35 k-points) to 2.5 min (72 atoms, 6 k-points, bands at 14 k-points) on 16 vCPUs (AMD EPYC), summing to 4.6 min.", "r²SCAN+rVV10 single point with band energies, 2 runs (9 atoms, bands at 1 k-point): 8 s (36 k-points) and 9 s (54 k-points) on 4 vCPUs (AMD EPYC).", "HSE06 single point with band energies (9 atoms, 54 k-points, bands at 5 k-points): 27 s on 16 vCPUs (AMD EPYC).", "HSE06 single point (18 atoms, 6 k-points, cell with vacuum): 4.0 min on 16 vCPUs (AMD EPYC).", "HSE06 single point, 2 runs (4 k-points, cell with vacuum): 85 s (36 atoms) and 2.9 min (45 atoms) on 16 vCPUs (AMD EPYC).", "Together these used 7.7 vCPU-hours.", "These runs were for 3 cuts of its faces together."]}}